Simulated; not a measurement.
{"formula": "CrP3O9", "space_group": "C2/c", "property": "phonon spectrum", "method": {"name": "harmonic phonons by finite displacements in r²SCAN+U", "program": "Our DFT code for the forces and phonopy 4.13 for the dynamical matrices, with our own scripts for the force constants, their interpolation and the sums", "known_error": "In our tests of r²SCAN, 11 of 136 crystals with a measured structure had an imaginary mode, and in 7 crystals whose lowest mode was at 20i to 73i cm⁻¹, VASP's lay within 9 cm⁻¹ of it. Those tests had phonopy's usual interpolation, and not this one, which hasn't been tested against measurement. It's least sure for the softest sound waves, which it can make too stiff or too soft, above all in layers, chains or molecules."}, "notes": ["The force constants are from frozen waves at 6 distinct wavevectors, on a superlattice that is at least 12 Å across.", "The LO–TO splitting is from Born charges and ε∞ found by perturbation theory in our DFT code with PBEsol+U, on the crystal as relaxed in PBEsol+U, with a U of 2.8 eV on Cr, so the longitudinal modes and the highest frequency are less sure than the rest.", "The zone's boundary is listed only where a wave doubles the cell.", "A negative frequency is an imaginary one.", "Wavevectors q are in the reciprocal axes of the conventional cell.", "The remaining notes are on the crystal's structure and ground state.", "In our tests on oxides, the gap in r²SCAN with a U missed measured ones by 0.5 eV on average, and was about as often too wide as too narrow.", "r²SCAN+U can choose the wrong magnetic order, or give one to a crystal that really has none."], "caution": "Some of these results are doubtful; see the notes after them.", "values": {"has_imaginary_modes": true, "most_imaginary_frequency_cm-1": -82, "most_imaginary_at": "q = (1/2, 1/2, 0)", "highest_frequency_cm-1": 1338, "optical_frequencies_at_gamma_cm-1": [-62, 12, 99, 100, 107, 144, 148, 149, 162, 186, 196, 205, 213, 225, 231, 254, 256, 265, 279, 301, 304, 307, 317, 333, 337, 338, 344, 353, 358, 367, 368, 385, 399, 400, 412, 418, 423, 430, 440, 457, 470, 493, 496, 513, 541, 550, 562, 565, 570, 588, 602, 655, 684, 698, 724, 747, 780, 991, 1037, 1050, 1076, 1082, 1086, 1156, 1172, 1177, 1180, 1195, 1204, 1207, 1218, 1223, 1226, 1231, 1336], "frequencies_at_zone_boundary_cm-1": {"q = (1/2, 1/2, 0)": [-82, -47, 63, 73, 96, 108, 110, 121, 137, 153, 156, 176, 178, 182, 189, 209, 210, 228, 251, 265, 267, 283, 287, 288, 308, 313, 331, 339, 341, 345, 357, 359, 371, 372, 392, 400, 404, 409, 422, 430, 436, 438, 449, 484, 489, 511, 524, 543, 547, 571, 573, 574, 584, 596, 664, 681, 690, 723, 769, 771, 991, 1042, 1050, 1086, 1110, 1114, 1163, 1167, 1179, 1184, 1195, 1198, 1213, 1214, 1227, 1232, 1316, 1321], "q = (1/2, 1/2, 1/2)": [-80, -69, 70, 91, 98, 108, 113, 118, 133, 149, 151, 158, 172, 201, 204, 214, 227, 228, 238, 257, 269, 275, 286, 290, 292, 320, 332, 338, 339, 344, 353, 358, 376, 382, 387, 401, 401, 413, 419, 429, 438, 441, 454, 484, 497, 507, 524, 529, 551, 557, 571, 581, 584, 601, 663, 669, 707, 720, 769, 770, 1007, 1010, 1069, 1081, 1103, 1126, 1165, 1167, 1180, 1183, 1195, 1196, 1210, 1214, 1229, 1233, 1309, 1325], "q = (1, 0, 0)": [-57, -39, 50, 85, 103, 118, 118, 132, 134, 142, 147, 163, 178, 185, 200, 220, 220, 240, 255, 259, 270, 274, 284, 289, 290, 308, 321, 336, 339, 344, 357, 365, 368, 387, 387, 392, 409, 416, 416, 418, 436, 443, 451, 474, 508, 519, 531, 542, 547, 550, 572, 579, 591, 608, 664, 680, 696, 727, 743, 778, 991, 1048, 1051, 1078, 1092, 1135, 1158, 1159, 1175, 1194, 1195, 1201, 1211, 1216, 1218, 1240, 1322, 1335], "q = (1, 0, 1/2)": [-45, -45, 88, 88, 111, 111, 113, 113, 146, 146, 163, 163, 177, 177, 194, 194, 224, 224, 252, 252, 257, 257, 298, 298, 316, 316, 331, 331, 339, 339, 360, 360, 374, 374, 394, 394, 408, 408, 414, 414, 435, 435, 469, 469, 511, 511, 536, 536, 543, 543, 587, 587, 596, 596, 667, 667, 715, 715, 765, 765, 1014, 1014, 1071, 1071, 1105, 1105, 1157, 1157, 1187, 1187, 1192, 1192, 1218, 1218, 1236, 1236, 1322, 1322], "q = (0, 0, 1/2)": [-38, -38, 51, 51, 82, 82, 95, 95, 137, 137, 159, 159, 170, 170, 196, 196, 236, 236, 273, 273, 300, 300, 304, 304, 312, 312, 328, 328, 342, 342, 350, 350, 359, 359, 388, 388, 412, 412, 425, 425, 430, 430, 473, 473, 495, 495, 532, 532, 573, 573, 578, 578, 588, 588, 667, 667, 709, 709, 767, 767, 1017, 1017, 1073, 1073, 1090, 1090, 1161, 1161, 1183, 1183, 1201, 1201, 1218, 1218, 1225, 1225, 1336, 1336]}, "dispersion_cm-1": {"(ζ, 0, 0)": {"ζ = 0": [-62, 0, 0, 0, 12, 99, 100, 107, 144, 148, 149, 162, 186, 197, 205, 213, 225, 231, 254, 256, 265, 279, 301, 304, 307, 322, 333, 337, 338, 348, 353, 358, 367, 369, 399, 400, 412, 417, 418, 423, 430, 440, 463, 470, 493, 496, 513, 546, 561, 562, 565, 570, 602, 605, 655, 684, 698, 724, 748, 780, 991, 1037, 1050, 1076, 1082, 1132, 1156, 1172, 1177, 1195, 1195, 1206, 1207, 1218, 1223, 1226, 1326, 1336], "ζ = 1/2*": [-58, 23, 62, 67, 81, 85, 100, 125, 126, 154, 167, 172, 172, 184, 195, 196, 224, 239, 259, 262, 266, 279, 295, 303, 307, 310, 324, 337, 339, 342, 357, 362, 369, 373, 390, 393, 405, 414, 424, 426, 436, 439, 458, 474, 496, 506, 530, 532, 544, 562, 583, 587, 589, 600, 660, 680, 697, 724, 747, 778, 991, 1043, 1050, 1080, 1082, 1132, 1157, 1164, 1178, 1194, 1194, 1202, 1212, 1217, 1219, 1234, 1330, 1331], "ζ = 1": [-57, -39, 50, 85, 103, 118, 118, 132, 134, 142, 147, 163, 178, 185, 200, 220, 220, 240, 255, 259, 270, 274, 284, 289, 290, 308, 321, 336, 339, 344, 357, 365, 368, 387, 387, 392, 409, 416, 416, 418, 436, 443, 451, 474, 508, 519, 531, 542, 547, 550, 572, 579, 591, 608, 664, 680, 696, 727, 743, 778, 991, 1048, 1051, 1078, 1092, 1135, 1158, 1159, 1175, 1194, 1195, 1201, 1211, 1216, 1218, 1240, 1322, 1335]}, "(0, ζ, 0)": {"ζ = 0": [-62, 0, 0, 0, 15, 99, 100, 108, 144, 148, 149, 162, 186, 196, 205, 213, 225, 231, 254, 256, 265, 279, 301, 304, 307, 317, 333, 338, 338, 344, 358, 367, 368, 369, 385, 399, 401, 412, 418, 426, 430, 457, 467, 470, 493, 513, 526, 541, 550, 562, 565, 570, 589, 602, 655, 694, 698, 724, 747, 780, 991, 1050, 1067, 1082, 1086, 1135, 1156, 1172, 1178, 1180, 1201, 1204, 1207, 1223, 1226, 1231, 1291, 1336], "ζ = 1/2*": [-85, -34, 38, 85, 86, 96, 117, 133, 138, 144, 158, 167, 178, 200, 201, 211, 217, 230, 231, 261, 261, 278, 280, 303, 311, 316, 330, 336, 339, 341, 358, 364, 370, 377, 391, 397, 406, 407, 425, 427, 434, 443, 448, 483, 506, 513, 525, 536, 545, 548, 573, 581, 589, 599, 663, 682, 688, 723, 768, 770, 991, 1042, 1050, 1083, 1106, 1125, 1165, 1165, 1181, 1183, 1196, 1199, 1210, 1215, 1226, 1235, 1307, 1325], "ζ = 7/12*": [-86, -32, -11, 89, 94, 107, 127, 134, 140, 146, 158, 166, 175, 200, 203, 213, 217, 220, 226, 256, 262, 279, 285, 303, 308, 316, 329, 332, 336, 346, 357, 368, 375, 375, 390, 401, 404, 409, 425, 427, 429, 444, 448, 485, 502, 512, 523, 540, 544, 546, 579, 582, 587, 598, 663, 682, 688, 723, 764, 774, 991, 1041, 1051, 1084, 1113, 1120, 1163, 1163, 1180, 1184, 1197, 1197, 1211, 1214, 1225, 1236, 1310, 1324], "ζ = 1": [-57, -39, 50, 85, 103, 118, 118, 132, 134, 142, 147, 163, 178, 185, 200, 220, 220, 240, 255, 259, 270, 274, 284, 289, 290, 308, 321, 336, 339, 344, 357, 365, 368, 387, 387, 392, 409, 416, 416, 418, 436, 443, 451, 474, 508, 519, 531, 542, 547, 550, 572, 579, 591, 608, 664, 680, 696, 727, 743, 778, 991, 1048, 1051, 1078, 1092, 1135, 1158, 1159, 1175, 1194, 1195, 1201, 1211, 1216, 1218, 1240, 1322, 1335]}, "(0, 0, ζ)": {"ζ = 0": [-62, 0, 0, 0, 12, 99, 100, 107, 144, 148, 149, 162, 186, 196, 205, 213, 225, 231, 254, 256, 266, 279, 301, 304, 307, 331, 333, 337, 338, 344, 353, 358, 367, 368, 398, 399, 400, 412, 418, 423, 430, 440, 470, 477, 493, 496, 513, 547, 562, 565, 570, 573, 589, 602, 655, 684, 698, 724, 749, 780, 1010, 1037, 1050, 1076, 1082, 1101, 1156, 1172, 1177, 1186, 1195, 1207, 1218, 1218, 1223, 1226, 1329, 1336], "ζ = 1/4*": [-53, -31, 41, 51, 66, 69, 92, 115, 127, 146, 165, 166, 167, 188, 197, 204, 228, 238, 255, 280, 280, 282, 296, 305, 317, 320, 326, 331, 338, 346, 352, 358, 363, 372, 379, 397, 406, 412, 420, 424, 430, 436, 471, 476, 494, 496, 518, 543, 564, 572, 574, 577, 586, 598, 658, 677, 702, 718, 755, 776, 1012, 1027, 1061, 1080, 1080, 1099, 1157, 1167, 1181, 1185, 1197, 1205, 1218, 1218, 1224, 1226, 1332, 1336], "ζ = 1/2": [-38, -38, 51, 51, 82, 82, 95, 95, 137, 137, 159, 159, 170, 170, 196, 196, 236, 236, 273, 273, 300, 300, 304, 304, 312, 312, 328, 328, 342, 342, 350, 350, 359, 359, 388, 388, 412, 412, 425, 425, 430, 430, 473, 473, 495, 495, 532, 532, 573, 573, 578, 578, 588, 588, 667, 667, 709, 709, 767, 767, 1017, 1017, 1073, 1073, 1090, 1090, 1161, 1161, 1183, 1183, 1201, 1201, 1218, 1218, 1225, 1225, 1336, 1336]}}, "density_of_states": {"bin_width_cm-1": 100, "percent_of_modes": [4, 12, 11, 16, 11, 12, 3, 5, 0, 1, 5, 9, 6, 3], "percent_imaginary": 2.5}, "mean_frequency_cm-1": null, "zero_point_energy_meV_per_atom": null, "vibrational_entropy_J_per_K_mol_atoms": null, "isochoric_heat_capacity_J_per_K_mol_atoms": null}, "structure": {"cell": {"a": 13.074, "b": 6.457, "c": 9.355, "beta": 126.18}, "sites": [["Cr", "4c", 0.25, 0.25, 0], ["P", "4e", 0, 0.4553, 0.25], ["P", "8f", 0.1145, 0.0952, 0.1791], ["O", "4a", 0, 0, 0], ["O", "8f", 0.0571, 0.311, 0.1775], ["O", "8f", 0.1025, 0.4271, 0.9074], ["O", "8f", 0.1403, 0.0288, 0.8314], ["O", "8f", 0.2236, 0.1321, 0.1709]], "relaxed_in": "r²SCAN+U (U = 1 eV on Cr)", "starting_structure": "a calculated one from the Materials Project"}, "ground_state": {"method": "r²SCAN+U", "program": "our DFT code", "energy_above_hull_meV_per_atom": 11, "magnetic_order": "antiferromagnetic"}, "notes_on_the_results": {"notes": ["For the interpolation, each force constant, apart from the dipoles' part, which is summed by Ewald's method, is shared among its pair's periodic images, with weights that fall as the seventh power of their distance, and the shares are then adjusted to meet Born and Huang's conditions of rotational invariance and zero stress. That leaves the modes at the superlattice's own wavevectors as they were calculated.", "There are imaginary modes at 6 of the 6 wavevectors that were calculated. The lowest calculated mode is 82i cm⁻¹ at q = (1/2, 1/2, 0). It has 96% of its kinetic energy on O. O moves furthest. So the crystal would distort at 0 K, unless zero-point motion prevents it. Heat can make such a structure stable, which harmonic phonons can't show.", "The optical frequencies at Γ are without the shift of the longitudinal modes, which takes none above the highest.", "The sums over the modes don't count as values, since they need every mode to be real. With every imaginary mode, which is 2.5% of all, taken as a real one of the same size, the sums over the zone give a mean frequency of 547 cm⁻¹, a zero-point energy of 101.7 meV per atom, and at 298 K an entropy of 15.1 and a heat capacity of 15.3 J/(K·mol of atoms). The lowest gap in the spectrum runs from 608 to 655 cm⁻¹.", "The forces are those of its calculated antiferromagnetic order at 0 K.", "The dispersion's lines are in the reciprocal axes of the conventional cell, and run from Γ up to the wave that doubles the primitive cell. A point with * is interpolated, which is least sure for the lowest branches, and can make a real mode imaginary, or an imaginary one real. At ζ = 0 the longitudinal modes have their shift for that direction. A mode with * that lies below the lowest calculated one may be the interpolation's own error.", "The remaining notes are on the crystal's structure and ground state.", "The crystal lies 11 meV per atom above another structure of this formula, a measured one (COD 2106239) in space group P2_1/c."]}, "run_times": {"this_property": ["Our DFT code, r²SCAN+U single point, 191 runs (spin-polarised): from 16 s (52 atoms, 16 k-points) to 2.8 min (104 atoms, 8 k-points) on 16 vCPUs (AMD EPYC), summing to 2.1 h.", "Our DFT code, PBEsol+U single point, 2 runs (52 atoms, spin-polarised): 8 s (18 k-points) and 25 s (60 k-points) on 16 vCPUs (AMD EPYC).", "Our DFT code, PBEsol+U relaxation (52 atoms, 18 k-points, spin-polarised, 6 steps): 22 s on 16 vCPUs (AMD EPYC).", "Our DFT code, PBEsol+U single point with band energies, 2 runs (52 atoms, 60 k-points, spin-polarised): 34 s (bands at 11 k-points) and 55 s (bands at 44 k-points) on 16 vCPUs (AMD EPYC).", "Our DFT code, PBEsol+U DFPT permittivity and Born charges with their ground state (52 atoms, 18 k-points, spin-polarised): 10 min on 16 vCPUs (AMD EPYC).", "phonopy, phonon spectrum and thermal properties from given force constants (26 atoms): 12 s on 4 vCPUs (AMD EPYC).", "phonopy, phonon spectrum and thermal properties from given force constants (26 atoms): 2.1 min on 1 vCPU (Intel Xeon).", "phonopy, phonon density of states from given force constants (26 atoms): 42 s on 1 vCPU (Intel Xeon).", "phonopy, phonon dispersion from given force constants (26 atoms): 1 s on 1 vCPU (Intel Xeon).", "Together these used 38 vCPU-hours."]}}